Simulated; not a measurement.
{"what": "The least recoil energy that knocks GeCl off a surface, as in sputtering and in the ion step of plasma atomic layer etching", "surface": "Si₀.₅Ge₀.₅(100)-(2×1), with one Cl on each dimer atom", "kick": "It's given to the group GeCl, led by its Ge, along the outward normal. All its atoms get the same velocity, whereas a real collision usually hits one. Of a recoil of the Ge alone, only 67% would be the motion of the group as a whole, so its threshold could be quite different.", "series": "Other records change the material, its ending, the modifier, its coverage, the kicked atoms or the angle.", "method": "Born–Oppenheimer molecular dynamics in plane-wave PAW DFT, with r²SCAN in VASP, a cutoff of 400 eV and no dipole correction. It has a shifted 2×2 mesh, Gaussian smearing of 0.08 eV, whose free energy it follows, and the PAW files Cl, Ge, H and Si.", "search": "The kicked atoms are given one common velocity, and the rest start still, at 0 K. Velocity Verlet moves them on VASP's forces, with no thermostat and a time step that keeps each move under about 0.1 Å. As bonds stretch, the electrons are solved again from spin-polarised starts, and a lower state is taken. A trial near the threshold then goes back to about where that state became the lower. The energy that it still gains is added to the outward motion of the kicked atoms and their ligands. A trial ends once the leading atom has turned back, or has come clear, with whatever it carries, by 2.5 Å more than the covalent radii's sum and at least 4 Å, or by 0.8 Å less once it's over the whole slab and pulled by under 0.2 eV/Å. One that does neither in 1.6 ps or 700 steps, or that nears the slab's next image, counts as not leaving. One that is clear counts as leaving if it has energy to spare. That is its kinetic energy along the normal, less the binding that remains and the numerical drift of the total energy, of which a hot molecule, or one with atoms that weren't kicked, is charged only its rise's share. The binding comes from the slab and the fragment calculated apart, each neutral and as it stands. Kicks are tried until one that takes it off and one that doesn't lie within 6%. That assumes that a stronger kick never does less, which can fail where the atom runs into others or can take them with it. Where that seemed likely, a weaker kick was tried too.", "limits": "This is one site and one direction, and counts only the first flight. What leaves is taken to be neutral, and the electrons stay in their lowest state that was found. Their total spin is free to change, which a real flight may be too quick for, and would then cost more. There are no vibrations, which would spread the threshold, and no spin–orbit coupling, which would lower it for a heavy open-shell atom. It isn't the ion energy at which sputtering begins, since an ion passes on only part of its energy, and that has to be turned outwards.", "check_against_measurements": "Three thresholds in r²SCAN were checked against electron-beam damage. A threshold's largest part is the energy to free an atom, which was checked by 24 elements' cohesive energies, without zero-point or spin–orbit terms. In r²SCAN those are a mean of 0.36 eV (6%) off, and the differences between elements 0.51 eV (25%), of which 94% have the right sign. The three thresholds meet the marks that were set beforehand, and those differences miss theirs, of 20%. Neither check has a surface of this sort, so it's unchecked.", "slab": "Cl₈Ge₂₈H₁₆Si₂₈, over 122 Å². The slab was cut from the bulk crystal, with 7 atomic layers and an H-capped back. The lowest 2 layers and their H are held. The alloy is one random arrangement, with each layer half Ge and every dimer Si–Ge, whereas Ge gathers at a real face. Its lattice is r²SCAN+rVV10's, from our DFT code. Its free atoms were relaxed in r²SCAN in VASP, to a largest force of 0.04 eV/Å.", "threshold_in_r²SCAN": {"eV": 7.3, "between_eV": [7.264, 7.664], "found": "where the spare energy vanishes, by interpolation", "the_Ge_leaves_just_above_it_as": "GeCl", "ratio_to_the_frozen_removal_energy": 1.39}, "the_kicked_atoms": {"about": "In r²SCAN, before the kick. Bonds are judged by distance, up to 1.25 times the covalent radii's sum, but none is counted between a compound's cations, and only one for an H on a non-metal. Bader's charges scatter by about 0.1 e between like atoms, and divide a bond between the host's own atoms unreliably.", "kicked_mass_Da": 108.1, "depth_of_the_Ge_under_the_highest_atom_Å": 2.07, "bonds_to_the_rest_Å": {"Ge–Ge": [2.44], "Ge–Si": [2.41, 2.46]}, "bonds_within_the_group_Å": {"Ge–Cl": [2.17]}, "Bader_charges_e": {"the_kicked_Ge": 0.31, "the_whole_group": -0.2, "mean_of_the_atoms_that_hold_it": {"Ge": -0.11, "Si": 0.51}}, "the_slab's_gap_on_these_k_points_eV": 1.51}, "frozen_removal_energy": {"about": "The energy to take the kicked atoms far away with every atom frozen, theirs and the slab's, as single points on the r²SCAN structure. The slab and the free atoms are each neutral, and each the lowest that a few starting spins led to. The other methods start from r²SCAN's electronic states, and only rVV10 has long-range dispersion. Nothing relaxes, so it's more than a desorption energy.", "eV": {"r²SCAN": 5.26, "r²SCAN+rVV10": 5.53, "PBEsol": 5.19, "RPBE": 4.27, "HSE06": 5.3}, "the_methods": "agree that it costs energy", "spread_eV": 1.26, "spread_%_of_r²SCAN's": 24.0, "moments_in_r²SCAN_μB": {"free GeCl": 1, "the slab that is left": 1.0}}, "trials_in_r²SCAN": [{"kick_eV": 7.264, "outcome": "GeCl comes clear, but would fall back", "after_fs": 259, "steps_calculated": 74, "highest_rise_of_the_group's_centre_Å": 4.11, "kinetic_energy_along_the_normal_eV": 0.25, "binding_that_remains_eV": 0.26, "spare_eV": -0.05, "gained_by_changes_of_spin_state_eV": 0.05, "drift_of_the_total_energy_%_of_the_kick": 1.1}, {"kick_eV": 7.664, "outcome": "GeCl leaves", "after_fs": 224, "steps_calculated": 71, "highest_rise_of_the_group's_centre_Å": 4.41, "kinetic_energy_along_the_normal_eV": 0.8, "binding_that_remains_eV": 0.24, "spare_eV": 0.53, "gained_by_changes_of_spin_state_eV": 0.03, "drift_of_the_total_energy_%_of_the_kick": 0.7}], "the_slowest_flight_that_left": {"about": "In r²SCAN, after the kick of 7.664 eV. The rise, the kinetic energy and the pull are along the normal, for the centre of mass of the kicked atoms with any ligands that hung on them, less any that have broken away. Their moment is that within the PAW spheres, which hold only part of it.", "columns": ["fs", "rise_Å", "kinetic_energy_eV", "the_cell's_potential_energy_eV", "pull_back_eV_per_Å", "moment_μB"], "rows": [[15.04, 0.54, 6.76, 0.87, 3.02, 0.0], [30.61, 1.05, 4.94, 2.45, 3.96, 0.0], [48.22, 1.52, 3.38, 3.7, 2.06, 0.23], [72.8, 2.08, 2.51, 4.44, 1.15, 0.13], [96.65, 2.55, 1.99, 4.81, 1.03, 0.04], [124.47, 3.05, 1.52, 5.22, 0.91, 0.0], [156.27, 3.53, 1.15, 5.57, 0.64, 0.2], [192.04, 4.02, 0.91, 5.77, 0.38, 0.26]], "hardest_pull_eV_per_Å": 3.97, "at_a_rise_of_Å": 1.13, "as_GeCl_comes_clear": {"angle_from_the_normal_deg": 16, "kinetic_energy_of_its_sideways_motion_eV": 0.07, "kinetic_energy_of_its_rotation_and_vibration_eV": 0.25, "kinetic_energy_of_the_slab_eV": 0.75, "largest_move_of_an_atom_of_the_slab_Å": 1.21}}, "tests_of_the_method": {"The frozen removal energy in r²SCAN on a Γ-centred 3×3 mesh": {"eV": 5.26, "difference_eV": 0.0, "difference_%": 0.1}}, "structure": {"about": "In Å, with atoms counted from 0.", "cell": [[11.067, 0.0, 0.0], [0.0, 11.067, 0.0], [0.0, 0.0, 25.2]], "symbols": ["Si", "Si", "Ge", "Si", "Ge", "Si", "Ge", "Ge", "Ge", "Si", "Ge", "Si", "Si", "Si", "Ge", "Ge", "Si", "Ge", "Ge", "Si", "Ge", "Si", "Si", "Ge", "Si", "Ge", "Si", "Ge", "Si", "Ge", "Ge", "Si", "Ge", "Si", "Si", "Ge", "Si", "Ge", "Ge", "Si", "Ge", "Si", "Si", "Ge", "Ge", "Ge", "Si", "Si", "Si", "Ge", "Si", "Ge", "Si", "Ge", "Si", "Ge", "H", "H", "H", "H", "H", "H", "H", "H", "H", "H", "H", "H", "H", "H", "H", "H", "Cl", "Cl", "Cl", "Cl", "Cl", "Cl", "Cl", "Cl"], "positions": [[8.3, 5.533, 2.954], [0.0, 8.3, 2.954], [8.3, 0.0, 2.954], [0.0, 2.767, 2.954], [2.767, 5.533, 2.954], [5.533, 8.3, 2.954], [2.767, 0.0, 2.954], [5.533, 2.767, 2.954], [9.683, 4.15, 4.337], [1.383, 6.917, 4.337], [9.683, 9.683, 4.337], [1.383, 1.383, 4.337], [4.15, 4.15, 4.337], [6.917, 6.917, 4.337], [4.15, 9.683, 4.337], [6.917, 1.383, 4.337], [0.048, 5.514, 5.697], [2.753, 8.28, 5.735], [0.002, 0.044, 5.757], [2.724, 2.806, 5.667], [5.536, 5.533, 5.717], [8.258, 8.3, 5.681], [5.546, 11.048, 5.709], [8.331, 2.743, 5.78], [1.365, 4.125, 7.12], [4.163, 6.923, 7.209], [1.401, 9.703, 7.06], [4.114, 1.383, 6.987], [6.938, 4.165, 7.062], [9.659, 6.897, 6.987], [6.904, 9.665, 7.156], [9.715, 1.402, 7.216], [2.729, 5.492, 8.589], [5.537, 8.306, 8.631], [2.768, 11.055, 8.376], [5.537, 2.774, 8.367], [8.278, 5.54, 8.375], [11.054, 8.321, 8.365], [8.338, 11.06, 8.613], [0.035, 2.765, 8.564], [4.219, 4.099, 9.932], [6.969, 6.846, 9.847], [4.104, 9.768, 9.846], [6.834, 1.415, 9.926], [9.654, 4.227, 9.862], [1.295, 6.963, 9.918], [9.774, 9.629, 9.896], [1.434, 1.296, 9.824], [6.038, 5.096, 11.123], [8.815, 7.779, 11.086], [5.014, 0.444, 11.127], [7.759, 3.326, 11.128], [10.549, 6.035, 11.148], [2.246, 8.88, 11.09], [0.48, 10.609, 11.078], [3.271, 2.182, 11.109], [7.489, 4.716, 2.039], [9.122, 6.337, 2.039], [0.82, 9.111, 2.042], [10.248, 7.492, 2.04], [7.464, 10.232, 2.009], [9.13, 0.837, 2.006], [10.255, 1.961, 2.027], [0.814, 3.578, 2.035], [3.593, 6.368, 2.0], [1.926, 4.693, 2.019], [6.348, 9.117, 2.04], [4.722, 7.494, 2.027], [1.931, 10.231, 2.012], [3.596, 0.844, 2.008], [6.37, 3.603, 2.013], [4.704, 1.918, 2.013], [5.554, 5.623, 13.038], [8.259, 8.315, 13.113], [5.497, 11.002, 13.046], [8.271, 2.845, 13.179], [11.012, 5.539, 13.074], [2.754, 8.396, 13.142], [11.05, 0.068, 12.993], [2.718, 2.684, 13.144]], "held_atoms": [0, 1, 2, 3, 4, 5, 6, 7, 8, 9, 10, 11, 12, 13, 14, 15, 56, 57, 58, 59, 60, 61, 62, 63, 64, 65, 66, 67, 68, 69, 70, 71], "kicked_atoms": [55, 79], "direction_of_the_kick": [0, 0, 1], "moves_of_over_0.2_Å_by_the_end_of_the_trial_at_7.664_eV": {"Si 33": [0.04, 0.0, 0.2], "Ge 35": [-0.1, -0.06, 0.28], "Ge 38": [-0.07, 0.07, 0.24], "Ge 40": [-0.56, -0.41, 0.2], "Si 41": [-0.08, -0.07, 0.22], "Ge 43": [-0.17, -0.11, 0.32], "Si 46": [-0.01, 0.12, 0.18], "Si 48": [-0.26, -0.23, 0.09], "Si 50": [0.16, -0.28, 0.52], "Ge 55": [-0.15, 0.39, 4.52], "Cl 73": [0.51, -0.45, 0.3], "Cl 74": [0.88, -0.83, -0.09], "Cl 77": [-0.11, 0.06, 0.16], "Cl 78": [0.28, 0.13, 0.11], "Cl 79": [1.19, -1.32, 4.17]}}, "run_times": ["r²SCAN relaxation in VASP (80 atoms): 343 s on 32 vCPUs (AMD EPYC).", "single point in VASP (r²SCAN), 7 runs (78 to 80 atoms): 155 to 1,143 s each on 32 vCPUs (AMD EPYC, Intel Xeon).", "single points of a free atom or molecule in VASP, in several spin states (r²SCAN), 4 runs (2 atoms): 43 to 64 s each on 16 vCPUs (AMD EPYC, Intel Xeon).", "a leg of a r²SCAN trajectory in VASP, 8 runs (80 atoms): 619 to 4,644 s each on 32 vCPUs (AMD EPYC, Intel Xeon).", "single points in VASP (r²SCAN, r²SCAN+rVV10, PBEsol, RPBE), 2 runs (78 to 80 atoms): 172 to 1,555 s each on 32 vCPUs (AMD EPYC, Intel Xeon).", "single points of a free atom or molecule in VASP, in several spin states (r²SCAN, r²SCAN+rVV10, PBEsol, RPBE) (2 atoms): 78 s on 16 vCPUs (AMD EPYC).", "r²SCAN single point in VASP, with Bader's charges by critic2 (80 atoms): 169 s on 32 vCPUs (AMD EPYC).", "single points in VASP (r²SCAN, HSE06), 2 runs (78 to 80 atoms): 999 to 2,290 s each on 32 vCPUs (AMD EPYC).", "single points of a free atom or molecule in VASP, in several spin states (r²SCAN, HSE06) (2 atoms): 66 s on 16 vCPUs (Intel Xeon)."]}